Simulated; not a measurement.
{"fragment": "Ir(C2H4)2(acac)", "formula": "IrC9H15O2", "covered_by": "Al*, 18 in the cell, or 11.2 a nm²", "abbreviations": {"acac": "acetylacetonate, C5H7O2"}, "face": "Ir(111)", "about": "Part of a network of reactions for the thermal atomic layer deposition of Ir on itself. The slab was cut from the crystal at rev-vdW-DF2's lattice (a = 3.859 Å), and is 11.1 Å thick, with its lowest 67% of atoms held. In rev-vdW-DF2's tests of this slab with Cl, CO and an adatom, a finer k-mesh than the energies' moved an energy of adsorption by up to 0.02 eV (1.0%), a wider cell (where the site was the same) by 0.05 eV (2.3%), and more held layers by 0.06 eV (2.9%), where the percentages are of those energies' mean size.", "method": "Plane-wave PAW DFT in our DFT code. rev-vdW-DF2 made the structures and vibrations, from starts that learned potentials proposed, and r²SCAN+rVV10, optB88-vdW and RPBE are single points on those structures. optB88-vdW is close kin to rev-vdW-DF2, so their agreement shows little. RPBE has no dispersion, so it binds large fragments too weakly, to the slab and to each other. A star marks what is adsorbed. Energies are electronic, with no zero-point energy unless they say so. PET-MAD ran with D3 dispersion. The slab is Ir150, with its lowest 100 atoms held, in a cell of 1.61 nm² by 30 Å, with a dipole correction. Its k-mesh is 2×2 shifted for structures and 3×3 shifted for energies, which are extrapolated from a Gaussian smearing of 0.2 eV. Each energy had a search for lower electronic states. rev-vdW-DF2's also tested for a magnet, and the other methods have spin only where it found one. In a bond or a structure the slab's atoms are marked (s) and the layer's (l), and z is from the slab's highest atom under the layer alone. Atoms count as bonded within 1.22 times the sum of their covalent radii plus 0.1 Å, and hollows of different stacking aren't told apart. Wavenumbers are with the slab held still, so by the reduced mass the stretch of a bond to one of its atoms is too low, by up to about half where that atom is much the lighter. The layer is held still too, so the stretch of a heavy atom's bond to one of its light atoms can be several times too low. The layer serves as the surface. Its atoms stay near their places in the lowest arrangement found in which all touch the slab, and none of the slab's moves by over about 1.8 Å. Each energy is taken against that layer alone. Whatever the equation names is added to the whole layer. Whether such a layer would form, or last at a process's temperature, isn't tested here.", "the_layer_alone_in_rev-vdW-DF2": {"copies_by_their_bonds": {"Al to 3 Ir": 18}, "contacts_of_bonding_length_between_copies": {"Al–Al": 33}}, "known_errors": ["Against 9 binding energies of H, O and small molecules on Ru, Rh and Ir, derived from measurements, the mean absolute error was 0.33 eV (29% of the mean size) in rev-vdW-DF2, 0.49 (43%) in r²SCAN+rVV10, 0.33 (29%) in optB88-vdW and 0.29 (25%) in RPBE. In rev-vdW-DF2, all of them were too strong. RPBE's error is mostly that of NH₃ and two alkanes, which it binds too weakly or not at all. In rev-vdW-DF2, 7 differences between them of over 0.2 eV (0.61 on average) were 25% off, and 100% had the right sign. So rev-vdW-DF2 missed our pass mark (0.2 eV and 25%, with differences under 50% off and 85% right in sign). Trends between faces are barely tested. No measured case had a halogen, a precursor or a large ligand, or was on Mo or a compound.", "In all 26 whole reactions that were checked against tabulated enthalpies (of metal halides, carbonyls and RuO₄), all four methods put the way from the gaseous precursor to the film too far uphill, by a mean 1.6 to 1.9 eV a molecule (47% to 57% of the mean size). Their spread doesn't show this error, and how it's shared among the steps is unknown.", "That check is of clean faces. Among spectators only two values were checked, water's binding among O on Ru and CO's barrier to burning among O on Rh (with 0.44 of a layer, against the measured 0.5), and the mean absolute error was 0.18 eV (20% of the mean size) in rev-vdW-DF2, 0.33 (37%) in r²SCAN+rVV10, 0.18 (21%) in optB88-vdW and 0.27 (30%) in RPBE. These are too few for a pass.", "A lower arrangement may exist. A fragment that is no step's reactant has seldom had such a start.", "Of 161 random states and tops on covered faces, a search twice as long from another seed found one lower by over 0.1 eV for 29 (18%), by 1.12 eV at most, and only a higher one for 25. It found one for 1 of the 2 that had none.", "In 14 random cases with no spin in the narrower cells, VASP's r²SCAN+rVV10 gave the saddles' heights over their two ends within 0.008 eV of this program's on average (1.0% of their mean size), and 0.04 eV at worst."], "search": "The learned potential PET-MAD relaxed 112 starts, and then 96 changes to the lowest. The starts brought the free molecule down onto the layer, and as that could bond its centre to the surface, 72 more were docked. Another learned potential relaxed the lowest again, with more starts. DFT relaxed 4 of the proposed structures.", "reaction": "Ir(C2H4)2(acac)(g) → Ir(C2H4)2(acac)*", "its_energy_eV": {"covered": {"rev-vdW-DF2": -3.65, "r²SCAN+rVV10": -4.17, "optB88-vdW": -3.87, "RPBE": -1.29, "range": "2.88 eV, 89% of their mean size (0.52 eV without RPBE)", "signs": "agree"}}, "in_rev-vdW-DF2": {"bonded": "Ir to 1 Al; O to 2 Al; C to 1 Al (×2); O to 1 Al", "bonds_to_the_slab_Å": {"Ir1–Al(l)": [2.58], "O19–Al(l)": [1.79, 1.92], "C20–Al(l)": [2.05], "C22–Al(l)": [2.03], "O27–Al(l)": [1.81]}, "own_bonds_Å": {"Ir1–C2": 2.16, "Ir1–C5": 2.12, "C2–C5": 1.42, "Ir1–C8": 2.31, "Ir1–C11": 2.21, "C8–C11": 1.39, "Ir1–C18": 2.12, "C14–C18": 1.52, "C18–O19": 1.55, "C18–C20": 1.55, "C20–C22": 1.52, "C22–C23": 1.52, "Ir1–O27": 2.11, "C22–O27": 1.5}, "bader_charge_e": -3.34, "bader_charges_e": {"Ir1": 0.19, "C2": -0.11, "C5": -0.09, "C8": -0.12, "C11": -0.09, "C14": 0.04, "C18": 0.17, "O19": -1.43, "C20": -0.59, "C22": -0.2, "C23": 0.03, "O27": -1.23}, "work_function_eV": {"the_layer_alone": 4.57, "with_it": 3.97}, "structure_Å": "Ir1 0.00 0.00 4.44; C2 1.00 -1.83 4.99; H3 0.41 -2.72 4.75; H4 2.04 -1.89 4.66; C5 0.70 -1.06 6.14; H6 1.50 -0.54 6.67; H7 -0.16 -1.31 6.77; C8 2.05 1.05 4.68; H9 2.73 0.36 5.18; H10 2.44 1.47 3.75; C11 1.03 1.72 5.36; H12 0.91 1.60 6.44; H13 0.61 2.64 4.94; C14 -2.24 -1.92 5.47; H15 -2.38 -1.26 6.33; H16 -3.21 -2.40 5.25; H17 -1.53 -2.72 5.74; C18 -1.79 -1.12 4.26; O19 -1.77 -2.18 3.13; C20 -2.91 -0.18 3.76; H21 -3.84 -0.35 4.33; C22 -2.65 1.32 3.73; C23 -3.04 2.06 4.99; H24 -4.12 1.96 5.18; H25 -2.50 1.66 5.87; H26 -2.82 3.14 4.91; O27 -1.17 1.52 3.57; Al(l) 0.93 -0.47 2.08; Al(l) -2.94 -1.17 1.97; Al(l) -0.69 -2.96 1.94; Al(l) -3.43 1.79 1.92; Al(l) -0.53 2.00 1.95"}, "notes": ["So that value says nothing of the layer's effect, and isn't given."], "doubts": ["Some of these results are doubtful; see the notes after them."], "notes_on_the_results": {"doubts": ["Ir(C2H4)2(acac)* moves an atom of the slab or the layer by 1.28 Å, so it doesn't simply lie on the face as that was cut.", "In rev-vdW-DF2 1 of 4 starts of Ir(C2H4)2(acac)* didn't stay as they were. The lowest of those became Ir(CH3CCHC(CH3)O)(C2H4)2* + O*, 1.38 eV below the given state, which may be short-lived."]}, "run_times": ["a search for a fragment's layers with the learned potential PET-MAD (181 atoms): 2,520 s on 16 vCPUs (AMD EPYC).", "anneals by molecular dynamics, and relaxations with a learned potential, and not DFT (168 atoms): 87 s on one shared H100.", "relaxations with a learned potential, and not DFT, 2 runs (168 to 195 atoms): 2 to 26 s each on one shared H100.", "rev-vdW-DF2 relaxation of a slab in our DFT code, 9 runs (168 to 195 atoms): 169 to 1,412 s each on 16 vCPUs (AMD EPYC, Intel Xeon).", "a run of our DFT code that needed more memory, 4 runs (168 to 195 atoms): 256 to 560 s each on 16 vCPUs (AMD EPYC, Intel Xeon).", "rev-vdW-DF2 single point on a slab in our DFT code, with a search for lower electronic states, 4 runs (168 to 195 atoms): 856 to 1,448 s each on 32 vCPUs (AMD EPYC, Intel Xeon).", "a search for a fragment's poses with the learned potential PET-MAD (195 atoms): 3,962 s on 16 vCPUs (Intel Xeon).", "r²SCAN+rVV10 single point on a slab in our DFT code, with a search for lower electronic states, 2 runs (168 to 195 atoms): 1,509 to 1,513 s each on 16 vCPUs (Intel Xeon).", "optB88-vdW single point on a slab in our DFT code, with a search for lower electronic states, 2 runs (168 to 195 atoms): 177 to 290 s each on 16 vCPUs (AMD EPYC).", "RPBE single point on a slab in our DFT code, with a search for lower electronic states, 2 runs (168 to 195 atoms): 310 to 417 s each on 16 vCPUs (Intel Xeon).", "rev-vdW-DF2 single point on a slab in our DFT code, with a search for lower electronic states (168 atoms): 373 s on 16 vCPUs (Intel Xeon).", "rev-vdW-DF2 force constants of an adsorbate by finite differences in our DFT code, 5 runs (195 atoms): 1,531 to 4,116 s each on 16 vCPUs (AMD EPYC, Intel Xeon)."]}